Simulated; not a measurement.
{"formula": "TlClO3", "space_group": "R3m", "property": "electric field gradients and quadrupole couplings", "method": {"name": "r²SCAN", "program": "dft", "known_error": "In our tests on 74 crystals, 83 quadrupole couplings of various elements lay typically 10% from the measured ones, and within 25% four times in five, though small ones can be far off."}, "notes": ["The gradients are for atoms at rest. Vzz is the tensor's principal value of largest size. A coupling is the size of eQVzz/h, for the isotope's tabulated quadrupole moment Q (Stone, IAEA, INDC(NDS)-0833, 2021).", "Spin–orbit coupling is left out, which can move the gradients at and beside Tl. In our tests it moved some heavy elements' by next to nothing, and Bi's in Bi₂Se₃ by over half.", "We haven't compared a gradient at Tl with measurement, so the known error doesn't cover it.", "The remaining notes are on the crystal's structure and ground state.", "The gap in r²SCAN is typically 20 to 30% too narrow, by our tests.", "With spin–orbit coupling a gap in r²SCAN is usually too narrow, so it needn't be nearer the real one than the gap without."], "structure": {"cell": {"a": 6.049, "c": 8.096}, "sites": [["Tl", "3a", 0, 0, 0], ["Cl", "3a", 0, 0, 0.4765], ["O", "9b", 0.1321, 0.8679, 0.4059]], "relaxed_in": "r²SCAN", "starting_structure": "a calculated one from the Materials Project"}, "values": {"sites": {"Tl": {"Vzz_1e21_V_per_m2": 2.25, "asymmetry": 0.0}, "Cl": {"Vzz_1e21_V_per_m2": -29.0, "asymmetry": 0.0, "Vzz_axis": "along c", "isotope": "35Cl", "quadrupole_coupling_size_MHz": 57.3, "highest_NQR_line_MHz": 28.7}, "O": {"Vzz_1e21_V_per_m2": 18.6, "asymmetry": 0.08, "isotope": "17O", "quadrupole_coupling_size_MHz": 11.5, "highest_NQR_line_MHz": 3.46}}}, "ground_state": {"method": "r²SCAN", "program": "dft", "energy_above_hull_meV_per_atom": 174, "magnetic_order": "none"}, "notes_on_the_results": {"notes": ["By Löwdin's projections, Cl's p orbital along the axis of Vzz holds 1.48 electrons, and the two across it 0.96 each on average. These counts move charge from anions to cations, so they compare only between sites with like neighbours, and to about 0.03 electron. In our tests such counts followed large changes of a gradient, but not always those of about 10%."]}, "run_times": {"this_property": ["r²SCAN single point with electric field gradients (5 atoms, 500 k-points): 7 s on 4 vCPUs (AMD EPYC).", "r²SCAN single point (5 atoms, 500 k-points): 7 s on 4 vCPUs (AMD EPYC).", "Together these used 56 vCPU-seconds."]}}